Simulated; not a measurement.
{"formula": "LaOs2Al2B", "space_group": "P4/mmm", "property": "orbital make-up of the electronic states", "method": {"name": "r²SCAN, with Löwdin's projections of the states", "program": "our DFT code", "known_error": "In our tests on 61 crystals, our DFT code and VASP agreed within 0.05 eV on a centre and 1 point on a share nine times in ten, but another choice of orbitals often changes a share by 10 to 60% of itself, and typically moves a centre by 0.1 eV, or by 0.3 for an early metal's d and 0.7 for a metal's p."}, "notes": ["Our DFT code projects the states on free atoms' orbitals, made orthogonal by Löwdin's method, and our own script averages over energy, so counts and shares are approximate.", "A shell's centre is the mean energy of the middle 80% of its filled states, over all its element's atoms, and its marks are the means around their 10% and 90% points. Its count includes its share of the bonds, so a formally empty shell has one too.", "Energies are from the Fermi level, and states are counted down to −12 eV, or −17 for La 5d, Al 3p and B 2p. A shell may have gaps between its marks, so its centre is a mean and needn't be a level. Weight in a distant band can pull a mark far out, and the centre too.", "Densities of states are of both spins, and are converged to about 5%, except beside narrow peaks and in dips. Those at the Fermi level are averaged over about 0.1 eV, so beside a steep edge they take in its tail.", "The rest of the states lies in shells that aren't named, such as most elements' outer s, or in no orbital, as between the atoms. Most metals' empty p shells aren't projected on, so their neighbours' counts and shares take in part of that weight.", "The d shell of La is wide enough to take in part of the neighbours' states, so its weight in the filled states and at the Fermi level can be too high.", "The f shell of La is empty in the free atom, so its count is mixed in from other states, and its weight in the filled states and at the Fermi level depends much on the projection.", "These states are calculated without spin–orbit coupling, which would split Os 5d."], "structure": {"cell": {"a": 4.231, "c": 5.655}, "sites": [["La", "1a", 0, 0, 0], ["Os", "2e", 0, 0.5, 0.5], ["Al", "2h", 0.5, 0.5, 0.2447], ["B", "1b", 0, 0, 0.5]], "relaxed_in": "r²SCAN", "starting_structure": "a calculated one from the Open Quantum Materials Database"}, "values": {"filled_shells": {"La 5d": {"electrons_per_atom": 2.2, "centre_eV": -2.75, "lower_mark_eV": -6.7, "upper_mark_eV": -0.5}, "La 4f": {"electrons_per_atom": 0.2, "centre_eV": -1.73, "lower_mark_eV": -4.9, "upper_mark_eV": -0.2}, "Os 5d": {"electrons_per_atom": 7.1, "centre_eV": -3.01, "lower_mark_eV": -5.9, "upper_mark_eV": -0.8}, "Al 3p": {"electrons_per_atom": 2.1, "centre_eV": -3.23, "lower_mark_eV": -7.9, "upper_mark_eV": -0.9}, "B 2p": {"electrons_per_atom": 2.4, "centre_eV": -4.26, "lower_mark_eV": -7.4, "upper_mark_eV": -2.0}}, "states_at_the_fermi_level_per_eV_per_atom": 0.31, "mean_states_per_eV_per_atom_in_ranges_from_the_fermi_level": {"−1.5 to 0 eV": 0.53, "−0.3 to 0 eV": 0.38, "0 to 0.3 eV": 0.29, "0 to 1.5 eV": 0.36}, "shares_at_the_fermi_level_percent": {"Os 5d": 45, "La 5d": 24, "Al 3p": 18, "La 4f": 3, "B 2p": 1, "the rest": 9}, "states_at_the_fermi_level_per_eV_per_atom_of_its_element": {"La 5d": 0.45, "La 4f": 0.062, "Os 5d": 0.42, "Al 3p": 0.17, "B 2p": 0.024}}, "ground_state": {"method": "r²SCAN", "program": "our DFT code", "energy_above_hull_meV_per_atom": 0, "magnetic_order": "none"}, "notes_on_the_results": {"notes": ["Within 1.5 eV of the Fermi level the density of states, per eV and atom and averaged over about 0.1 eV, is highest (0.68) at the lower end of that range. Within 1.5 eV of the Fermi level it is lowest (0.25) at +0.90 eV."]}, "run_times": {"this_property": ["Our DFT code, r²SCAN single point with density of states (6 atoms, 567 k-points, 3,072-point k-mesh for the density of states): 29 s on 4 vCPUs (AMD EPYC)."]}}